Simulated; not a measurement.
{"subject": "SiGe with B on 3.7% of the Si sites (8.7×10²⁰ cm⁻³)", "series": ["Dopants on 3.7% of the Si sites of SiGe (8.7×10²⁰ cm⁻³)", "B on Si in SiGe"], "host": {"name": "SiGe", "space_group": "F-43m", "conventional_vectors_ang": {"a": [5.547, 0.0, 0.0], "b": [0.0, 5.547, 0.0], "c": [0.0, 0.0, 5.547]}, "about": "Its lattice was relaxed beforehand in our DFT code, with r²SCAN. It's an ordered model of an alloy whose real crystals are usually disordered.", "conduction_edge_at": "0.83 of the way from Γ to X", "valence_edge_at": "Γ"}, "cell": {"about": "One neutral dopant in a periodic cell with the undoped lattice, so the dopants form an ordered array, all of them substitutional, with no pairs, clusters or compensating defects. It doesn't show whether so much can be dissolved, or how much of it would be active in a real sample. In particular, one neutral dopant can't form a negative DX centre by taking another's electron.", "formula": "Ge27Si26B", "nearest_dopants_apart_ang": 11.8, "vectors_ang": [[0.0, 8.32, 8.32], [8.32, 0.0, 8.32], [8.32, 8.32, 0.0]]}, "structure": {"method": "r²SCAN in VASP 6.6.1 (our patched build), on a k-mesh of 3×3×3, through Γ, with our own optimiser. PBEsol first relaxed 6 starts with no symmetry in a cell of 64 atoms: the dopant on its site, with its neighbours moved out or in, with a bond broken in either of two ways, and shaken. r²SCAN then relaxed the lowest few there, each with the symmetry that it nearly had, and the best once more with no symmetry and a bond stretched. The lowest, and up to three others that might be lower at this concentration, were then relaxed in this cell. A form with less symmetry is taken only if it's lower by about 0.03 eV. In r²SCAN, a dopant whose valence differs from the replaced atom's began with a moment, and unless one is given lost it, or was lower without it. A hybrid's own relaxation, which wasn't run, might trap a carrier that this leaves free.", "site": "Si site, beside 4 Ge", "point_group": "-43m", "keeps_the_site's_symmetry": true, "dopant's_move_ang": 0.0, "bonds_ang": ["Ge 2.163", "Ge 2.163", "Ge 2.163", "Ge 2.163"], "the_replaced_atom's_bonds_ang": ["Ge 2.402", "Ge 2.402", "Ge 2.402", "Ge 2.402"], "atoms_near_the_dopant_ang": ["B 0.000 0.000 0.000", "Ge -1.249 1.249 1.249", "Ge 1.249 -1.249 1.249", "Ge 1.249 1.249 -1.249", "Ge -1.249 -1.249 -1.249", "Si 2.738 2.738 -0.018", "Si -2.738 -2.738 -0.018", "Si 2.738 -0.018 2.738", "Si 0.018 -2.738 2.738", "Si -2.738 -0.018 -2.738", "Si 0.018 2.738 -2.738", "Si -0.018 2.738 2.738", "Si -2.738 0.018 2.738", "Si -2.738 2.738 0.018", "Si -0.018 -2.738 -2.738", "Si 2.738 0.018 -2.738", "Si 2.738 -2.738 0.018"]}, "lattice_strain": {"method": "r²SCAN in VASP 6.6.1 (our patched build): the doped cell's stress, less the undoped cell's and corrected for the plane waves' cutoff and the forces left on its atoms, over the host's stiffness. This is the strain that would free the cell, to first order, averaged over the dopant's orientations. It includes the free carriers' own effect. The bands below are at the undoped lattice, and the gap's further change is the undoped host's under this strain, in r²SCAN.", "known_error": "Against measured lattices, for 17 dopants in Si, Ge, diamond, GaAs, GaSb and two oxides, the median error in the strain over the dopants' density was 0.25 Å³, or 9%, with every sign right, which passed our check. In those oxides, Nb's in SrTiO₃ was 1% too large, and Sn's in In₂O₃ 37% too small. It has no layered host.", "mean_linear_strain_percent": -0.479, "linear_strain_over_the_dopants'_density_ang3": -5.52, "gap's_further_change_eV": -0.022}, "bands": {"method": "Each method is a self-consistent run in VASP 6.6.1 (our patched build) on the structure above, with a Gaussian smearing of 0.08 eV and no spin–orbit coupling. Our own script unfolds its orbitals by projecting them on the host's Bloch states. A doped cell's band edge is where most of the weight of the host's edge state has gone, so the dopant's own states may lie in the gap beyond it. Where the dopant splits degenerate states, an edge or valley is the mean of those that fold onto one k-point of the cell. Changes are from the same cell with no dopant, and an edge's own shift is against the mean potential at the cores of the host's atoms beyond the dopant's neighbours. A share on an atom is that of the weight within all the atoms' spheres. Carriers count as free where over half of their orbital (or 35%, if that gives a whole number of them) lies on the host's few states nearest the edge, or nearly all on its nearest dozen, and the edge itself holds some. Two filled orbitals that share one such state evenly count as one. The plane waves reach 330 eV, with the PAW files B_GW, Ge_GW and Si_GW. The undoped host's Fermi surface for that many carriers comes from fine k-meshes of its primitive cell, in the same method, at 0 K, and gives the rigid bands' values. The unfolded band's shift and slope at 4 pairs of k-points then give the values with the dopant, and those with the same carriers in a uniform background in its place. Those points lie away from the array's Bragg planes, on HSE06's surface for the nearest of 0.5, 1, 2 or 3 carriers in the cell. An ordered array also slows an orbital just by mixing in the host's states that it folds nearby, as a random alloy wouldn't. So the slope is divided by that which the same mixture of up to 14 of the nearest would have in the rigid bands. The Fermi level and the edges keep the array's repulsion between those states, except among nearly level ones, whose mean is taken. The optical mass is ne²/ε₀ωp², with ωp unscreened, so a measured plasma edge lies lower by about √ε∞. It has no enhancement by phonons. None of these functionals has the carriers' dynamical screening, which narrows a real doped crystal's gap, and only the hybrid has part of their exchange. The array folds host states near the valence edge onto each other, and the dopant's self-consistent potential mixes them. The scattering potential is the root-mean-square matrix element between those that first become nearly level, about 0.43 eV from the edge and 0.65 Å⁻¹ apart, times the cell's volume. Where a second band is nearly level at the same wavevector, the mean includes the element with it too, which may be zero by symmetry. In the Born approximation the rate of scattering between them goes as its square. It isn't a mobility, and says nothing of scattering between other states. It's left out where the dopant mixes them strongly with further levels.", "known_error": "The masses missed our check against measured plasma energies: for 10 pairs of host and dopant, HSE06's median error was 32%, and the meta-GGAs' 19 to 34%. In HSE06, Mo in In₂O₃ got no mass, and counts as a miss. P in Ge was within 1%, Sn in In₂O₃ about 10% too light, C in GaAs 45% too heavy, and Nb in SrTiO₃ 65% too light. Two labs' masses for Al in ZnO themselves differ by a factor of 1.8. The rise of the absorption edge, or of the Fermi level over the valence edge, missed our check: for 10 donors in oxides and GaN, HSE06's was always above the measured one, by a median of 0.24 eV, or 82%, and the meta-GGAs' by 0.23 to 0.29 eV. It had the right order in 39 of the 41 pairs of one lab's samples that differ by over 0.05 eV. The gap's narrowing by carriers missed our check: for Si in β-Ga₂O₃ and Zn in GaAs, HSE06 gave only about 12% of that inferred from measurements, and the meta-GGAs about 5%. In our tests on F in ZnO and Al in Si, a cutoff of 620 eV with finer grids moved the meta-GGAs' change of gap, Fermi level and mass by at most 1%. For Al in 54 atoms of Si, a finer k-mesh moved HSE06's by 3%, 1% and under 1%. The array's shape matters. For 147 dopants in two shapes of cell, scaled to one concentration, r²SCAN's change of gap differed by a median of 0.012 eV (28% of it), and for one in ten by over 0.04 eV, or more than its own size. Between two shapes of cell, for 120 donors and acceptors in r²SCAN, the dopant's effect on the Fermi level differed by a median of 0.006 eV (2% of its depth), and for one in ten by over 0.04 eV (9%). Its effect on the mass differed by under 4% of the mass for nine in ten.", "HSE06, a screened hybrid": {"k_mesh": "2×2×2, through Γ", "spin": "It was run without spin.", "outcome": "Each dopant gives 1 free hole to the host's valence band, or 8.7×10²⁰ cm⁻³.", "undoped_gap_eV": 1.1, "gap_change_eV": -0.05, "conduction_edge": {"shift_eV": 0.066, "weight_kept_percent": 99, "on_the_dopant_percent": 0.8}, "valence_edge": {"shift_eV": 0.116, "weight_kept_percent": 99, "on_the_dopant_percent": 2.0}, "next_valleys": [{"band": "conduction", "at": "L", "from_the_edge_when_undoped_eV": 0.43, "change_eV": -0.031}], "free_holes": {"with_the_dopant": {"fermi_level_below_the_valence_edge_eV": 0.334, "fermi_level_below_the_conduction_edge_eV": 1.384, "optical_mass_in_electron_masses": 0.321, "unscreened_plasma_energy_eV": 1.93}, "undoped_in_a_uniform_background": {"gap_change_eV": -0.012, "fermi_level_below_the_valence_edge_eV": 0.334, "optical_mass_in_electron_masses": 0.321, "unscreened_plasma_energy_eV": 1.93}, "undoped_with_rigid_bands": {"fermi_level_below_the_valence_edge_eV": 0.323, "optical_mass_in_electron_masses": 0.324, "unscreened_plasma_energy_eV": 1.92, "states_at_the_fermi_level_per_eV_cm3": 4.3e+21}}, "band_at_the_fermi_surface": {"slope_over_the_undoped_band's": 1.01, "at_each_pair_of_k_points": [1.02, 1.01, 1.01, 1.01], "with_only_the_seven_nearest_put_down_to_the_array": 1.01, "with_the_array's_own_slowing": 1.01, "weight_kept_percent": 99, "on_the_dopant_percent": 2.0, "mostly_in_its_shell": "p", "on_the_replaced_atom_when_undoped_percent": 1.5}, "scattering_potential_for_holes_eV_ang3": 16.0}, "r²SCAN, a meta-GGA": {"k_mesh": "6×6×6, through Γ", "spin": "It was run without spin.", "outcome": "Each dopant gives 1 free hole to the host's valence band, or 8.7×10²⁰ cm⁻³.", "undoped_gap_eV": 0.774, "gap_change_eV": -0.016, "conduction_edge": {"shift_eV": 0.065, "weight_kept_percent": 99, "on_the_dopant_percent": 0.9}, "valence_edge": {"shift_eV": 0.081, "weight_kept_percent": 99, "on_the_dopant_percent": 2.0}, "next_valleys": [{"band": "conduction", "at": "L", "from_the_edge_when_undoped_eV": 0.421, "change_eV": -0.034}], "free_holes": {"with_the_dopant": {"fermi_level_below_the_valence_edge_eV": 0.327, "fermi_level_below_the_conduction_edge_eV": 1.085, "optical_mass_in_electron_masses": 0.32, "unscreened_plasma_energy_eV": 1.93}, "undoped_in_a_uniform_background": {"gap_change_eV": 0.019, "fermi_level_below_the_valence_edge_eV": 0.328, "optical_mass_in_electron_masses": 0.321, "unscreened_plasma_energy_eV": 1.93}, "undoped_with_rigid_bands": {"fermi_level_below_the_valence_edge_eV": 0.328, "optical_mass_in_electron_masses": 0.32, "unscreened_plasma_energy_eV": 1.93, "states_at_the_fermi_level_per_eV_cm3": 4.3e+21}, "rigid_bands'_change_with_spin_orbit_coupling": {"fermi_level's_depth_eV": 0.055, "optical_mass_percent": 8}}, "band_at_the_fermi_surface": {"slope_over_the_undoped_band's": 1.0, "at_each_pair_of_k_points": [1.0, 1.0, 1.0, 1.0], "with_only_the_seven_nearest_put_down_to_the_array": 1.0, "with_the_array's_own_slowing": 0.99, "weight_kept_percent": 99, "on_the_dopant_percent": 2.0, "mostly_in_its_shell": "p", "on_the_replaced_atom_when_undoped_percent": 1.5}, "scattering_potential_for_holes_eV_ang3": 16.0}, "TASK, a meta-GGA made for band gaps": {"k_mesh": "6×6×6, through Γ", "spin": "It was run without spin.", "outcome": "Each dopant gives 1 free hole to the host's valence band, or 8.7×10²⁰ cm⁻³.", "undoped_gap_eV": 1.105, "gap_change_eV": -0.022, "conduction_edge": {"shift_eV": 0.072, "weight_kept_percent": 99, "on_the_dopant_percent": 0.9}, "valence_edge": {"shift_eV": 0.095, "weight_kept_percent": 99, "on_the_dopant_percent": 1.9}, "next_valleys": [{"band": "conduction", "at": "L", "from_the_edge_when_undoped_eV": 0.541, "change_eV": -0.046}], "free_holes": {"with_the_dopant": {"fermi_level_below_the_valence_edge_eV": 0.365, "fermi_level_below_the_conduction_edge_eV": 1.447, "optical_mass_in_electron_masses": 0.297, "unscreened_plasma_energy_eV": 2.01}, "undoped_in_a_uniform_background": {"gap_change_eV": 0.021, "fermi_level_below_the_valence_edge_eV": 0.364, "optical_mass_in_electron_masses": 0.297, "unscreened_plasma_energy_eV": 2.01}, "undoped_with_rigid_bands": {"fermi_level_below_the_valence_edge_eV": 0.364, "optical_mass_in_electron_masses": 0.297, "unscreened_plasma_energy_eV": 2.01, "states_at_the_fermi_level_per_eV_cm3": 3.9e+21}}, "band_at_the_fermi_surface": {"slope_over_the_undoped_band's": 1.0, "at_each_pair_of_k_points": [1.0, 1.0, 1.0, 1.0], "with_only_the_seven_nearest_put_down_to_the_array": 1.0, "with_the_array's_own_slowing": 1.0, "weight_kept_percent": 99, "on_the_dopant_percent": 2.0, "mostly_in_its_shell": "p", "on_the_replaced_atom_when_undoped_percent": 1.5}, "scattering_potential_for_holes_eV_ang3": 17.0}, "LAK, a meta-GGA made for gaps and bonding": {"k_mesh": "6×6×6, through Γ", "spin": "It was run without spin.", "outcome": "Each dopant gives 1 free hole to the host's valence band, or 8.7×10²⁰ cm⁻³.", "undoped_gap_eV": 1.111, "gap_change_eV": -0.017, "conduction_edge": {"shift_eV": 0.071, "weight_kept_percent": 99, "on_the_dopant_percent": 0.8}, "valence_edge": {"shift_eV": 0.088, "weight_kept_percent": 99, "on_the_dopant_percent": 2.1}, "next_valleys": [{"band": "conduction", "at": "L", "from_the_edge_when_undoped_eV": 0.451, "change_eV": -0.035}], "free_holes": {"with_the_dopant": {"fermi_level_below_the_valence_edge_eV": 0.319, "fermi_level_below_the_conduction_edge_eV": 1.414, "optical_mass_in_electron_masses": 0.338, "unscreened_plasma_energy_eV": 1.88}, "undoped_in_a_uniform_background": {"gap_change_eV": 0.018, "fermi_level_below_the_valence_edge_eV": 0.32, "optical_mass_in_electron_masses": 0.338, "unscreened_plasma_energy_eV": 1.88}, "undoped_with_rigid_bands": {"fermi_level_below_the_valence_edge_eV": 0.321, "optical_mass_in_electron_masses": 0.337, "unscreened_plasma_energy_eV": 1.88, "states_at_the_fermi_level_per_eV_cm3": 4.4e+21}}, "band_at_the_fermi_surface": {"slope_over_the_undoped_band's": 1.0, "at_each_pair_of_k_points": [0.99, 1.0, 1.0, 1.0], "with_only_the_seven_nearest_put_down_to_the_array": 1.0, "with_the_array's_own_slowing": 0.99, "weight_kept_percent": 99, "on_the_dopant_percent": 2.1, "mostly_in_its_shell": "p", "on_the_replaced_atom_when_undoped_percent": 1.5}, "scattering_potential_for_holes_eV_ang3": 15.0}, "agreement": "The methods agree on the number of free carriers. At the undoped lattice the gap narrows in HSE06, r²SCAN, TASK and LAK. Against the rigid bands', the optical mass changes by no more than 8% in HSE06, r²SCAN, TASK and LAK."}, "run_times": ["PBEsol relaxation of a doped cell in VASP, 6 runs (64 atoms): 197 to 489 s each on 8 vCPUs (AMD EPYC, Intel Xeon).", "r²SCAN relaxation of a doped cell in VASP (64 atoms): 533 s on 16 vCPUs (AMD EPYC).", "r²SCAN relaxation of a doped cell in VASP (64 atoms): 1,183 s on 32 vCPUs (AMD EPYC).", "r²SCAN relaxation of a doped cell in VASP (54 atoms): 577 s on 8 vCPUs (AMD EPYC).", "r²SCAN bands of the doped cell in VASP (54 atoms): 772 s on 16 vCPUs (Intel Xeon).", "r²SCAN stress of the doped cell in VASP (54 atoms): 808 s on 16 vCPUs (AMD EPYC).", "r²SCAN stress of the undoped cell in VASP (54 atoms): 821 s on 16 vCPUs (AMD EPYC).", "r²SCAN bands of the undoped cell in VASP (54 atoms): 612 s on 16 vCPUs (AMD EPYC).", "r²SCAN bands of the undoped cell with carriers in a uniform background in VASP (54 atoms): 446 s on 16 vCPUs (AMD EPYC).", "TASK bands of the doped cell in VASP (54 atoms): 477 s on 16 vCPUs (AMD EPYC).", "TASK bands of the undoped cell in VASP (54 atoms): 549 s on 16 vCPUs (Intel Xeon).", "TASK bands of the undoped cell with carriers in a uniform background in VASP (54 atoms): 680 s on 16 vCPUs (AMD EPYC).", "LAK bands of the doped cell in VASP (54 atoms): 487 s on 16 vCPUs (AMD EPYC).", "LAK bands of the undoped cell in VASP (54 atoms): 820 s on 16 vCPUs (AMD EPYC).", "LAK bands of the undoped cell with carriers in a uniform background in VASP (54 atoms): 922 s on 16 vCPUs (AMD EPYC).", "HSE06 bands of the doped cell in VASP (54 atoms): 1,505 s on 32 vCPUs (AMD EPYC).", "HSE06 bands of the undoped cell in VASP (54 atoms): 1,446 s on 32 vCPUs (AMD EPYC).", "HSE06 bands of the undoped cell with carriers in a uniform background in VASP (54 atoms): 969 s on 32 vCPUs (Intel Xeon)."]}